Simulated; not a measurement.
{"material": "amorphous Ti₆₁Zn₃₉ oxide", "family": "optical oxide films and glasses", "design": {"base": "Ti", "second": "Zn", "second_percent": 39, "third": null, "third_percent": 0, "fourth": null, "fourth_percent": 0}, "nominal_atomic_percent": {"O": 61.69, "Ti": 23.37, "Zn": 14.94}, "method": "The learned potential PET-MAD-S 1.6 cooled 6 melts of about 100 atoms (starting temperature 2700 to 3400 K) at 59 to 75 K/ps, with its pressure corrected to DFT's, to 45% of their starting temperature, and then to 300 K in a few ps. r²SCAN+rVV10 then relaxed each glass's atoms and volume at 0 K. Springs kept the hot anions from pairing. So fast a quench leaves more disorder than a real glass has, and the composition may really crystallise or unmix. VASP then calculated the cells in r²SCAN+rVV10 at one k-point, without spin. A cell counts as relaxed if no force is over 0.15 eV/Å. A learned potential proposes how the ions follow a strain or a field, and directions in which it slides are pinned. That can leave one cell's modulus a fifth too high. The moduli are Voigt's averages, an upper bound. Neighbours are counted within 1.32 times the cation's usual distance to its three nearest anions, and their means are over the cations. The mean bond length averages each kind of bond's median. The formation energy is from the elements' crystals and molecules, whose runs had their own cutoff and k-meshes, with no correction. The electrons' responses are plain r²SCAN's. The spectrum is of independent electrons on a finer mesh, with the empty bands raised by HSE06's shift. Tauc's line is fitted where α is 30,000 to 200,000 per cm, and no gap is given where it ends well below the cells' lowest transitions. The index is at 633 nm, from ε∞ in a finite field, with that spectrum's dispersion.", "check_against_measurements": {"summary": "Against measurements on dense films and bulk glasses of oxides and oxynitrides, this method's mean error, and its root-mean-square error in a change, were: density 1% low and 5% (45 cases); Young's modulus 18% low and 21% (29 cases); index 1% high and 3% (34 cases); dielectric constant κ 3% low and 37% (76 cases); Tauc gap 13% low and 23% (31 cases, and 1 with no value). Over amorphous materials of all sorts, they were 1% high and 2% for 50 bond lengths, and 1% high and 13% for 53 coordination numbers. No formation energy or thermal conductivity was compared.", "properties": {"density": {"bar": "met", "least_change_taken_as_resolved": "12%"}, "Young's modulus": {"bar": "missed, with an error in a change of 21% (23% among films), against a bar of 11% and 64% for predicting no change", "least_change_taken_as_resolved": "26%"}, "refractive index": {"bar": "missed, with an error in a change of 4.1% among films, against a bar of 3.5% and 19% for predicting no change", "least_change_taken_as_resolved": "7%"}, "dielectric constant κ": {"bar": "missed, with an error in a change of 37% (45% among films), against a bar of 15% and 90% for predicting no change", "least_change_taken_as_resolved": "57%"}, "Tauc gap": {"bar": "missed, with an error in a change of 23%, against a bar of 9% and 39% for predicting no change", "least_change_taken_as_resolved": "26%"}, "mean bond length": {"bar": "missed, with an error in a change of 2.7% among films, against a bar of 2% and 22% for predicting no change", "least_change_taken_as_resolved": "4%"}, "mean coordination number": {"bar": "missed, with an error in a change of 13% (15% among films), against a bar of 10% and 69% for predicting no change", "least_change_taken_as_resolved": "17%"}}}, "density_g_per_cm3": {"mean": 4.517, "standard_error": 0.022, "cells": 6}, "youngs_modulus_gpa": {"mean": 111.441, "standard_error": 5.301, "cells": 6}, "refractive_index": {"mean": 2.289, "standard_error": 0.016, "cells": 4}, "static_dielectric_constant": {"mean": 27.979, "standard_error": 2.367, "cells": 4}, "tauc_gap_ev": {"mean": 4.098, "standard_error": 0.024, "cells": 4}, "mean_coordination": {"mean": 5.212, "standard_error": 0.037, "cells": 6}, "mean_bond_length_angstrom": {"mean": 1.96, "standard_error": 0.002, "cells": 6}, "formation_energy_ev_per_atom": {"mean": -2.794, "standard_error": 0.005, "cells": 6}, "reuss_lower_bound_on_youngs_modulus_gpa": 101.604, "neighbours": {"O": {"Ti": {"number": 2.097, "median_distance_angstrom": 1.932}, "Zn": {"number": 1.14, "median_distance_angstrom": 2.011}}, "Ti": {"O": {"number": 5.532, "median_distance_angstrom": 1.932}}, "Zn": {"O": {"number": 4.711, "median_distance_angstrom": 2.011}}}, "spectrum": {"note": "Near and below the gap it includes the defect states that so fast a quench leaves.", "photon_energy_ev": [3.1, 3.6, 4.1, 4.6, 5.1, 5.6, 6.1, 6.6, 7.1], "epsilon_2": [0.0, 0.0, 0.052, 1.096, 3.745, 5.758, 6.417, 5.871, 5.303]}, "notes_on_the_results": {"remarks": ["HSE06's highest filled and lowest empty levels at Γ, which may be a defect's, lie 4.17, 3.94, 4.20, 4.10 eV apart in the cells. It puts the six levels on each side of the gap 1.26 eV further apart, on average, than r²SCAN does.", "Tauc's line is fitted to the cells' mean r²SCAN spectrum of independent electrons, raised by that much, where α is 30,000 to 200,000 cm⁻¹. α first reaches 10,000 cm⁻¹ at 4.25 eV and 100,000 cm⁻¹ at 4.65 eV.", "The cells' own indices are 2.287, 2.304, 2.246, 2.320, and those cells' mean density is 4.517 g/cm³."]}, "run_times": ["melt and quench on the learned potential PET-MAD-S 1.6 (with VASP's single points, to correct its pressure), 3 runs (99 atoms): 1,811 to 3,778 s each on 16 vCPUs (AMD EPYC, Intel Xeon).", "r²SCAN+rVV10 relaxation in VASP, 6 runs (99 to 102 atoms): 976 to 8,655 s each on 16 vCPUs (AMD EPYC, Intel Xeon).", "r²SCAN response to a field in VASP, 4 runs (99 to 102 atoms): 1,055 to 2,980 s each on 16 vCPUs (AMD EPYC, Intel Xeon).", "r²SCAN+rVV10 force constants in VASP, 4 runs (99 to 102 atoms): 1,540 to 4,517 s each on 16 vCPUs (AMD EPYC).", "r²SCAN+rVV10 elastic constants in VASP, 6 runs (99 to 102 atoms): 2,263 to 6,693 s each on 16 vCPUs (AMD EPYC, Intel Xeon).", "HSE06 levels in VASP, 4 runs (99 to 102 atoms): 394 to 535 s each on 16 vCPUs (AMD EPYC).", "r²SCAN optical spectrum in VASP, 4 runs (99 to 102 atoms): 1,049 to 2,016 s each on 16 vCPUs (AMD EPYC, Intel Xeon).", "melt and quench on the learned potential PET-MAD-S 1.6 (with VASP's single points, to correct its pressure), 3 runs (102 atoms): 6,049 to 7,636 s each on 4 vCPUs (AMD EPYC, Intel Xeon)."]}